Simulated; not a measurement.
{"formula": "BaSrBr2F2", "space_group": "P4mm", "property": "orbital make-up of the electronic states", "method": {"name": "r²SCAN, with Löwdin's projections of the states", "program": "our DFT code", "known_error": "In our tests on 61 crystals, our DFT code and VASP agreed within 0.05 eV on a centre and 1 point on a share nine times in ten, but another choice of orbitals often changes a share by 10 to 60% of itself, and typically moves a centre by 0.1 eV, or by 0.3 for an early metal's d and 0.7 for a metal's p."}, "notes": ["Our DFT code projects the states on free atoms' orbitals, made orthogonal by Löwdin's method, and our own script averages over energy, so counts and shares are approximate.", "A shell's centre is the mean energy of the middle 80% of its filled states, over all its element's atoms, and its marks are the means around their 10% and 90% points. Its count includes its share of the bonds, so a formally empty shell has one too.", "What a shell has below the lowest energy that is counted, as in the 2s bands of N, O and F, is left out, so its count can be short.", "Energies are from the valence-band top, and states are counted down to −12 eV, or −17 for Ba 5p. A shell may have gaps between its marks, so its centre is a mean and needn't be a level. Weight in a distant band can pull a mark far out, and the centre too.", "The shares of the highest filled and the lowest empty state are means over any states that are degenerate with them. Those within 0.3 eV can differ, since a flatter band nearby can outweigh that state.", "The rest of the states lies in shells that aren't named, such as most elements' outer s, or in no orbital, as between the atoms. Most metals' empty p shells aren't projected on, so their neighbours' counts and shares take in part of that weight.", "The empty d shells of Ba and Sr are projected on for the shares, and not for the counts.", "The d shells of Ba and Sr are wide enough to take in part of the neighbours' states, so their weight in the filled states can be too high.", "These states are calculated without spin–orbit coupling, which would split Ba 5p and Br 4p.", "The remaining notes are on the crystal's structure and ground state.", "The gap of a halide in r²SCAN is typically 25 to 35% too narrow, by our tests."], "structure": {"cell": {"a": 4.376, "c": 7.432}, "sites": [["Ba", "1a", 0, 0, 0], ["Sr", "1b", 0.5, 0.5, 0.3752], ["Br", "1a", 0, 0, 0.5352], ["Br", "1b", 0.5, 0.5, 0.8321], ["F", "2c", 0.5, 0, 0.2012]], "relaxed_in": "r²SCAN", "starting_structure": "a calculated one from the Open Quantum Materials Database"}, "values": {"filled_shells": {"Ba 5p": {"electrons_per_atom": 6.0, "centre_eV": -10.37, "lower_mark_eV": -10.5, "upper_mark_eV": -9.6}, "Br 4p": {"electrons_per_atom": 5.8, "centre_eV": -0.79, "lower_mark_eV": -1.8, "upper_mark_eV": -0.2}, "F 2p": {"electrons_per_atom": 5.8, "centre_eV": -2.98, "lower_mark_eV": -3.4, "upper_mark_eV": -2.4}}, "shares_within_0.3_eV_of_the_valence_band_top_percent": {"Br 4p": 90, "F 2p": 4, "Ba 5d": 2, "Sr 4d": 2, "the rest": 2}, "shares_within_0.3_eV_of_the_conduction_band_bottom_percent": {"Ba 5d": 65, "Sr 4d": 15, "F 2p": 1, "Br 4p": 1, "the rest": 18}, "shares_of_the_highest_filled_state_percent": {"Br 4p": 95, "F 2p": 2, "Sr 4d": 1, "the rest": 1}, "shares_of_the_lowest_empty_state_percent": {"Ba 5d": 63, "Sr 4d": 18, "F 2p": 1, "the rest": 19}}, "ground_state": {"method": "r²SCAN", "program": "our DFT code", "energy_above_hull_meV_per_atom": 14, "magnetic_order": "none"}, "notes_on_the_results": {"notes": ["The highest energy at which Ba 5p holds most of the states is −10.12 eV, and the next band begins 6.40 eV above that."]}, "run_times": {"this_property": ["Our DFT code, r²SCAN single point with density of states, 2 runs (6 atoms, 144 k-points, 1,352-point k-mesh for the density of states): 48 to 49 s each on 4 vCPUs (Intel Xeon).", "Of these, the runs added for the analysis of the shells (methods run: r²SCAN) used 3.3 vCPU-minutes.", "Of these, the runs added for the analysis of the band edges (methods run: r²SCAN) used 3.2 vCPU-minutes.", "A calculation may also rest on runs that weren't added for it."]}}